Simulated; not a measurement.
{"material": "amorphous As₃₁Ge₂₈Se₂₅Te₁₆", "family": "infrared chalcogenide glasses", "design": {"base": "Ge", "second": "Se", "second_percent": 25, "third": "As", "third_percent": 31, "fourth": "Te", "fourth_percent": 16}, "nominal_atomic_percent": {"As": 31.0, "Ge": 28.0, "Se": 25.0, "Te": 16.0}, "method": "One cell of this glass, which learned potentials quenched from the melt and DFT then relaxed. One cell's values scatter about the glass's. The melts were cooled under a load, which was chosen to bring six trial glasses near their measured densities. So fast a quench leaves more disorder than a real glass has, and the composition may really crystallise or unmix. VASP then calculated the cells in r²SCAN+rVV10 at one k-point, without spin. A cell counts as relaxed if no force is over 0.15 eV/Å. A learned potential proposes how the ions follow a strain or a field, and directions in which it slides are pinned. That can leave one cell's modulus a fifth too high. The moduli are Voigt's averages, an upper bound. Neighbours are counted within 0.4 Å of the sum of their covalent radii but not across four-membered rings, and their means are over the atoms. The mean bond length averages each kind of bond's median. The formation energy is from the elements' crystals and molecules, whose runs had their own cutoff and k-meshes, with no correction. The electrons' responses are plain r²SCAN's. The spectrum is of independent electrons on a finer mesh, with the empty bands raised by HSE06's shift. Tauc's line is fitted where α is 100,000 to 400,000 per cm. The index is at 1550 nm, from that spectrum alone. The index leaves out the defects' absorption, below the Tauc gap or under 0.25 eV in r²SCAN. A nearly gapless cell's index can be a fifth from the others'.", "check_against_measurements": {"summary": "Against measurements on chalcogenide films and glasses, this method's mean error, and its root-mean-square error in a change, were: density 3% low and 4% (32 cases, and 1 with no value); Young's modulus 14% low and 20% (32 cases); index 7% high and 11% (18 cases); dielectric constant κ 4% high and 24% (8 cases, and 2 with no value); Tauc gap 22% low and 29% (27 cases). Over amorphous materials of all sorts, they were 1% high and 2% for 50 bond lengths, and 1% high and 13% for 53 coordination numbers. Between like materials the Tauc gap did no better than predicting no change. There were too few cases to judge dielectric constant κ. No formation energy or thermal conductivity was compared.", "properties": {"density": {"bar": "met", "least_change_taken_as_resolved": "10%"}, "Young's modulus": {"bar": "missed, with an error in a change of 20%, against a bar of 13% and 44% for predicting no change", "least_change_taken_as_resolved": "22%"}, "refractive index": {"bar": "missed, with an error in a change of 11%, against a bar of 3.5% and 22% for predicting no change", "least_change_taken_as_resolved": "13%"}, "mean bond length": {"bar": "missed, with an error in a change of 2.7% among films, against a bar of 2% and 22% for predicting no change", "least_change_taken_as_resolved": "4%"}, "mean coordination number": {"bar": "missed, with an error in a change of 13% (15% among films), against a bar of 10% and 69% for predicting no change", "least_change_taken_as_resolved": "17%"}}, "failed": {"Tauc gap, between like materials": "an error in a change of 29%, against a bar of 9% and 24% for predicting no change"}}, "atoms_in_the_cell": {"As": 30, "Ge": 27, "Se": 24, "Te": 16}, "density_g_per_cm3": 4.742, "youngs_modulus_gpa": 20.892, "mean_coordination": 2.887, "mean_bond_length_angstrom": 2.498, "formation_energy_ev_per_atom": -0.013, "bulk_modulus_gpa": 18.559, "shear_modulus_gpa": 7.96, "failures": [], "structure_from_the_learned_potential": {"cubic_cell_side_angstrom": 14.107, "positions_angstrom": {"As": [[8.977, 3.684, 4.685], [13.924, 2.993, 6.353], [10.695, 13.787, 10.036], [7.704, 8.67, 6.83], [11.881, 9.235, 2.852], [0.284, 9.72, 13.921], [5.69, 10.113, 6.404], [12.832, 2.891, 8.615], [8.415, 4.84, 8.291], [9.237, 10.493, 6.016], [8.519, 0.875, 0.151], [9.678, 2.474, 11.235], [11.663, 6.173, 13.484], [1.735, 1.578, 7.36], [9.969, 7.92, 12.943], [8.939, 2.772, 7.001], [2.903, 11.421, 8.651], [8.785, 6.975, 4.417], [0.242, 13.328, 1.219], [11.24, 2.709, 13.233], [2.107, 0.412, 0.076], [11.397, 10.197, 7.183], [10.942, 0.546, 0.352], [3.409, 3.115, 6.479], [10.07, 4.726, 10.191], [6.743, 1.663, 6.424], [0.804, 11.627, 7.247], [6.919, 7.713, 10.829], [2.931, 4.297, 3.123], [12.834, 10.445, 10.581]], "Ge": [[3.127, 1.757, 4.297], [5.236, 2.565, 8.073], [3.548, 11.542, 12.707], [11.572, 8.412, 11.124], [6.929, 13.54, 11.59], [12.21, 0.485, 8.196], [8.672, 6.222, 11.697], [1.582, 4.799, 6.686], [11.76, 0.325, 5.716], [6.743, 8.148, 1.908], [11.18, 6.269, 4.713], [6.48, 4.086, 9.569], [9.592, 9.237, 3.897], [1.991, 5.193, 1.014], [0.795, 2.186, 13.067], [9.214, 1.347, 3.889], [7.34, 3.132, 11.737], [1.774, 12.522, 5.081], [3.935, 6.172, 4.317], [4.513, 12.991, 7.688], [1.073, 2.94, 9.346], [1.538, 11.234, 1.404], [3.651, 8.03, 0.345], [10.924, 11.432, 9.34], [8.412, 8.681, 9.152], [6.542, 3.485, 4.801], [12.329, 7.085, 1.569]], "Se": [[3.908, 9.375, 7.93], [6.028, 8.402, 13.803], [4.755, 8.193, 3.353], [9.378, 13.903, 5.667], [12.653, 8.182, 4.831], [2.102, 6.902, 5.667], [4.479, 0.644, 9.284], [8.926, 10.617, 10.43], [3.572, 5.678, 13.512], [3.871, 11.533, 0.943], [2.166, 13.365, 12.095], [6.627, 11.941, 7.657], [0.045, 13.247, 8.896], [0.116, 3.772, 0.602], [8.482, 12.834, 13.226], [11.613, 5.0, 6.546], [13.295, 6.894, 11.886], [11.809, 5.104, 2.743], [2.285, 2.953, 11.406], [8.332, 6.371, 2.132], [12.918, 1.684, 11.845], [1.608, 5.252, 8.974], [5.656, 5.45, 5.827], [7.468, 4.902, 13.308]], "Te": [[12.713, 11.611, 12.916], [8.173, 0.158, 9.334], [12.429, 11.922, 5.366], [5.067, 6.235, 9.772], [11.509, 1.489, 2.708], [0.488, 0.217, 3.651], [1.659, 10.265, 3.8], [7.418, 0.2, 2.442], [5.567, 11.374, 11.109], [5.574, 1.411, 12.617], [2.238, 9.316, 12.175], [10.752, 7.527, 8.795], [0.856, 7.383, 1.847], [5.129, 2.854, 2.598], [4.311, 13.409, 5.083], [7.787, 10.434, 2.486]]}}, "structure_relaxed_by_dft": {"cubic_cell_side_angstrom": 14.182, "positions_angstrom": {"As": [[9.02, 3.713, 4.761], [14.033, 2.964, 6.392], [10.819, 13.778, 10.177], [7.694, 8.709, 6.862], [11.96, 9.312, 2.96], [0.369, 9.833, 13.946], [5.716, 10.205, 6.404], [12.855, 2.858, 8.647], [8.437, 4.896, 8.319], [9.281, 10.51, 6.058], [8.534, 0.988, 0.183], [9.728, 2.478, 11.209], [11.709, 6.179, 13.602], [1.721, 1.609, 7.471], [10.047, 7.93, 12.979], [8.96, 2.784, 7.082], [2.921, 11.478, 8.717], [8.825, 7.028, 4.458], [0.263, 13.475, 1.222], [11.305, 2.731, 13.258], [2.148, 0.509, 0.115], [11.447, 10.215, 7.22], [10.968, 0.591, 0.351], [3.398, 3.113, 6.542], [10.096, 4.744, 10.222], [6.786, 1.651, 6.485], [0.823, 11.648, 7.267], [6.95, 7.75, 10.881], [2.977, 4.352, 3.101], [12.912, 10.371, 10.572]], "Ge": [[3.151, 1.841, 4.269], [5.257, 2.553, 8.117], [3.659, 11.714, 12.788], [11.655, 8.349, 11.139], [7.006, 13.643, 11.603], [12.275, 0.404, 8.263], [8.701, 6.24, 11.743], [1.594, 4.838, 6.72], [11.87, 0.308, 5.765], [6.748, 8.151, 1.928], [11.196, 6.264, 4.741], [6.513, 4.089, 9.607], [9.667, 9.265, 3.93], [1.955, 5.265, 0.982], [0.796, 2.237, 13.119], [9.277, 1.38, 3.938], [7.388, 3.14, 11.758], [1.759, 12.588, 5.088], [3.975, 6.214, 4.346], [4.517, 13.053, 7.735], [1.007, 3.022, 9.402], [1.584, 11.376, 1.383], [3.673, 8.081, 0.356], [10.993, 11.439, 9.398], [8.447, 8.711, 9.182], [6.589, 3.467, 4.842], [12.393, 7.154, 1.61]], "Se": [[3.921, 9.443, 7.92], [6.058, 8.408, 13.888], [4.783, 8.249, 3.401], [9.465, 14.01, 5.704], [12.681, 8.181, 4.928], [2.181, 6.961, 5.736], [4.435, 0.641, 9.318], [9.0, 10.628, 10.508], [3.542, 5.747, 13.549], [3.934, 11.699, 0.962], [2.255, 13.533, 12.193], [6.64, 12.011, 7.694], [0.074, 13.256, 8.933], [0.092, 3.821, 0.579], [8.522, 13.007, 13.313], [11.562, 4.918, 6.556], [13.331, 6.797, 11.935], [11.783, 5.151, 2.729], [2.251, 3.068, 11.457], [8.314, 6.373, 2.176], [13.008, 1.582, 11.959], [1.532, 5.341, 9.013], [5.67, 5.436, 5.85], [7.558, 4.883, 13.37]], "Te": [[12.912, 11.648, 12.836], [8.328, 0.096, 9.365], [12.471, 11.936, 5.376], [5.087, 6.227, 9.909], [11.55, 1.586, 2.688], [0.48, 0.223, 3.66], [1.637, 10.349, 3.761], [7.445, 0.274, 2.464], [5.663, 11.437, 11.197], [5.604, 1.424, 12.629], [2.37, 9.457, 12.25], [10.781, 7.522, 8.776], [0.831, 7.337, 2.059], [5.187, 2.949, 2.587], [4.272, 13.448, 5.137], [7.835, 10.425, 2.51]]}}, "run_times": ["melt and quench on a learned NEP in LAMMPS, and an anneal on PET-MAD-S 1.6, 6 runs (97 to 103 atoms): 826 to 996 s each on 4 vCPUs (AMD EPYC, Intel Xeon).", "r²SCAN+rVV10 relaxation in VASP, 6 runs (97 to 103 atoms): 341 to 1,069 s each on 16 vCPUs (AMD EPYC, Intel Xeon).", "r²SCAN response to a field in VASP, 4 runs (97 to 103 atoms): 1,188 to 3,078 s each on 16 vCPUs (AMD EPYC, Intel Xeon).", "r²SCAN+rVV10 force constants in VASP, 4 runs (97 to 103 atoms): 431 to 628 s each on 16 vCPUs (AMD EPYC, Intel Xeon).", "r²SCAN+rVV10 elastic constants in VASP, 6 runs (97 to 103 atoms): 643 to 1,294 s each on 16 vCPUs (AMD EPYC, Intel Xeon).", "HSE06 levels in VASP, 4 runs (97 to 103 atoms): 194 to 292 s each on 16 vCPUs (AMD EPYC, Intel Xeon).", "r²SCAN optical spectrum in VASP, 4 runs (97 to 103 atoms): 393 to 753 s each on 16 vCPUs (AMD EPYC, Intel Xeon)."]}